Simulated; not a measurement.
{"formula": "Ba4Ru3O10", "space_group": "Cmce", "property": "relaxed structure and ground state", "method": {"name": "PBE+D3", "program": "dft", "in_general": "The crystal is relaxed with density functional theory in a plane-wave PAW code, using PBE+D3, with spin. That is PBE, a GGA functional, with the D3(BJ) correction for dispersion forces. DFT starts from a learned potential's guess (PET-MAD or PET-OMat) where that lies near the starting structure, and from the starting structure too where the guess goes far. A few collinear magnetic orders are tried wherever a moment survives, and the relaxation keeps the starting symmetry unless such an order lowers it. All this is at 0 K, for perfectly ordered crystals, without zero-point energy, spin–orbit coupling or a Hubbard U."}, "structure": {"cell": {"a": 5.762, "b": 13.248, "c": 13.093}, "sites": [["Ba", "8f", 0, 0.036, 0.3615], ["Ba", "8f", 0, 0.2384, 0.1111], ["Ru", "4a", 0, 0, 0], ["Ru", "8f", 0, 0.1245, 0.85], ["O", "8e", 0.25, 0.3766, 0.25], ["O", "8f", 0, 0.035, 0.153], ["O", "8f", 0, 0.2296, 0.3531], ["O", "16g", 0.2302, 0.1112, 0.9648]], "relaxed_in": "PBE+D3", "starting_structure": "a calculated one from the Materials Project", "before_relaxation": {"space_group": "Cmce", "cell": {"a": 5.823, "b": 13.325, "c": 13.107}, "sites": [["Ba", "8f", 0, 0.0352, 0.3616], ["Ba", "8f", 0, 0.2403, 0.1118], ["Ru", "4a", 0, 0, 0], ["Ru", "8f", 0, 0.1233, 0.8515], ["O", "8e", 0.25, 0.3796, 0.25], ["O", "8f", 0, 0.034, 0.1518], ["O", "8f", 0, 0.2334, 0.353], ["O", "16g", 0.2308, 0.1099, 0.9651]]}}, "values": {"volume_Å3_per_atom": 14.7, "density_g_per_cm3": 6.73, "formation_energy_eV_per_atom": -1.987, "band_gap_eV": 0.12, "least_direct_gap_eV": 0.16, "magnetic_order": "antiferromagnetic", "net_spin_moment_μB_per_formula_unit": 0.0, "largest_atomic_spin_moment_μB": 0.78}, "notes_on_the_results": {"notes": ["Relaxed Ba₄Ru₃O₁₀: space group Cmce, 34 atoms in the primitive cell, 14.70 Å³ per atom, 6.73 g/cm³", "Neighbours: Ba1 has 10 O at 2.57 to 2.94 Å. Ba2 has 10 O at 2.72 to 3.17 Å [1 more O at 3.40 Å]. Ru1 has 6 O (4 at 2.04 and 2 at 2.06 Å) and 2 Ru at 2.57 Å [RuO₆ octahedron, angles 81 to 99°]. Ru2 has 6 O at 1.93 to 2.11 Å and 1 Ru at 2.57 Å [RuO₆ octahedron, angles 82 to 95°]. O1 has 2 Ru at 1.95 Å (179° apart) and 4 Ba (2 at 2.94 and 2 at 2.96 Å). O2 and O4 have 2 Ru at 2.01 to 2.11 Å (76 to 79° apart) and 4 Ba at 2.72 to 2.93 Å. O3 has 1 Ru at 1.93 Å and 4 Ba (1 at 2.57, 2 at 2.92 and 1 at 3.17 Å). The shortest Ba–Ru distance is 3.44 Å and Ba–Ba 3.75 Å.", "Formation energy: −1.987 eV per atom, from bcc Ba (space group Im-3m), hcp Ru (space group P6_3/mmc) and O₂ molecules.", "Magnetism: antiferromagnetic, with no net moment. Spins are opposed in all of the Ru2–Ru2 pairs at 3.89 Å and in all at 5.13 Å. The spins form alternating (001) layers, 2.6 to 3.9 Å apart. The pairs that O bridges at over 140° are Ru–O–Ru at 3.89 Å (179°), all opposed. The moments within atomic spheres, whose radii are about 0.4 of each atom's shortest bond and so grow with it, are Ru2 ±0.78, O2 ±0.04, O3 ±0.12, O4 ±0.06 μB.", "This is the lowest state found from 21 collinear starts. On the structure relaxed from parallel spins, rougher runs with fewer k-points give the states these energies in meV per magnetic atom, by the share of Ru2–Ru2 pairs that are opposed: this order (all at 3.88 Å, all at 5.11 Å and all at 5.92 Å), −15.7; parallel (0.6 μB on Ru), 0; none at 3.88 Å, none at 5.11 Å and all at 5.92 Å (0.6 μB on Ru), +2.2; half at 3.88 Å, none at 5.11 Å and half at 5.92 Å (0.6 μB on Ru), +2.7. With each relaxed and with the full k-points, this state lies 25 meV per magnetic atom below parallel spins. The list leaves out further states, from +3.1 up. The atoms that count as magnetic here are 2/3 of the Ru.", "Band gap (PBE+D3): 0.12 eV, indirect, from a point near k = (0.32, 0.91, 0) to the zone-boundary point k = (0.5, 0.5, 0). At their nearest, the two edges' k-points lie 0.28 Å⁻¹ apart. The least direct gap is 0.16 eV, at a point near k = (0.4, 1, 0). Here k is in the reciprocal axes of the conventional cell."]}, "run_times": {"this_calculation": ["The learned potential PET-MAD, first guess at the structure, which DFT may not use (34 atoms): 12 s on 4 vCPUs (AMD EPYC).", "PBE+D3 single point, 2 runs (34 atoms): 37 s (48 k-points, light settings) and 76 s (24 k-points, spin-polarised) on 4 vCPUs (Intel Xeon).", "PBE+D3 single point, 23 runs (spin-polarised): from 9 s (34 atoms, 48 k-points, light settings) to 1.9 min (68 atoms, 54 k-points, light settings) on 16 vCPUs, summing to 14 min.", "PBE+D3 relaxation, 2 runs (34 atoms, 80 k-points, spin-polarised, 8 steps): 48 s to 2.4 min each on 16 vCPUs.", "PBE+D3 single point with band energies, 2 runs (34 atoms, 80 k-points, spin-polarised): 68 s (bands at 72 k-points) and 76 s (bands at 56 k-points) on 16 vCPUs (AMD EPYC).", "s-dftd3, D3 dispersion energies at several volumes (34 atoms): 1 s on 4 vCPUs (AMD EPYC).", "Together these used 5.2 vCPU-hours."]}}